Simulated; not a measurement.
{"formula": "WMoB2", "space_group": "I-4m2", "property": "optical response and colour of a metal", "method": {"name": "r²SCAN", "program": "dft", "known_error": "In our tests on 21 metals, its reflectance near 633 nm missed the measured one by 4 percentage points in the median, but by 19 to 28 in copper, TiN and AuAl₂, and in an earlier test by 38 in VN."}, "notes": ["The spectrum is that of independent particles, without local fields or spin–orbit coupling. The free electrons' damping isn't calculated, but taken as 0.1 eV. The transitions between bands are smeared by 0.1 eV, and their lifetimes, which would smooth peaks and dips, are left out.", "A reflectance is a flat surface's at normal incidence, and the colour is that of its mirror reflection in daylight. They and ε are means over polarisations. The film is free-standing and has that mean ε, and the sunlight is AM1.5G. The sphere is far smaller than the wavelength, and a value for a range is a mean over photon energy.", "The lowest plasmon is taken as the first energy at which ε₁ rises through zero with an ε₂ under 2, or under 5 if that zero is sharp."], "structure": {"cell": {"a": 3.122, "c": 16.936}, "sites": [["W", "4e", 0, 0, 0.1975], ["Mo", "4f", 0, 0.5, 0.0539], ["B", "4e", 0, 0, 0.3442], ["B", "4f", 0, 0.5, 0.5943]], "relaxed_in": "r²SCAN", "starting_structure": "a calculated one from the Open Quantum Materials Database"}, "values": {"unscreened_plasma_energy_of_free_electrons_eV": 5.62, "least_unscreened_plasma_energy_over_polarisations_eV": 4.74, "polarisation_of_plasmon_and_onset": "across c", "lowest_plasmon_eV": null, "interband_onset_eV": null, "reflectance_percent": {"450 nm": 55, "550 nm": 65, "633 nm": 62, "650 nm": 62}, "permittivity_at_633_nm": {"ε1": -2.6, "ε2": 31}, "interband_ε2": {"0.5 eV": 85, "0.75 eV": 59, "1 eV": 48, "1.25 eV": 44, "1.5 eV": 34, "2 eV": 30, "3 eV": 14, "5 eV": 14}, "plasmonic_quality_−ε1/ε2_at_633_nm": 0.08, "colour_CIELAB": {"L*": 84, "a*": -4, "b*": 7, "C*": 8}, "sunlight_absorbed_by_an_opaque_piece_percent": 35, "daylight_through_a_10_nm_film_percent": 15, "width_of_hyperbolic_range_eV": 0.0, "absorption_of_a_small_sphere_in_water_um2_per_um3": {"400 to 700 nm": 13, "700 to 1350 nm": 3.7}, "mean_interband_ε2_from_800_to_2500_nm": 51}, "ground_state": {"method": "r²SCAN", "program": "dft", "energy_above_hull_meV_per_atom": 0, "magnetic_order": "none"}, "notes_on_the_results": {"notes": ["The free electrons' plasma energy is 5.62 eV (6.0 across c and 4.7 along c). The plasmon is given for light polarised across c, where the crystal conducts best. That polarisation's ε₁ first rises through zero at 3.31 eV, but with an ε₂ of 12 that is too damped to count as a plasmon. That polarisation has no plasmon up to 24 eV.", "Up to 8 eV, the mean ε₂ of the transitions between bands has a local peak of 15 at 5.2 eV. For light polarised across c, the ε₂ of the transitions between bands is already over 1 at 0.3 eV, the lowest energy that is looked at, so no onset is given.", "The absorption of a small sphere of it in water has no strong, clear peak between 0.5 and 5 eV, but rises to 31 μm² per μm³ by 5 eV. The sphere's plasmon needs ε₁ near −3.5 and a small ε₂.", "From 5.24 eV to 6.14 eV, ε₁ is negative for one polarisation and positive for another, and that is the widest of several such stretches. But to count as hyperbolic it has to be larger in size than ε₂ in both, and no such range is 0.05 eV wide. Within that stretch it comes nearest at 5.44 eV, where ε is −0.81 + 14i across c and 1.1 + 14i along c."]}, "run_times": {"this_property": ["r²SCAN single point with independent-particle optics (8 atoms, 800 k-points, 400-point k-mesh for the optics, 85 bands, k·p interpolation between the k-points): 51 s on 4 vCPUs (AMD EPYC)."]}}